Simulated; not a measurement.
{"formula": "Sr4Ga(CN2)N3", "space_group": "P2_1/c", "property": "orbital make-up of the electronic states", "method": {"name": "r²SCAN, with Löwdin's projections of the states", "program": "our DFT code", "known_error": "In our tests on 61 crystals, our DFT code and VASP agreed within 0.05 eV on a centre and 1 point on a share nine times in ten, but another choice of orbitals often changes a share by 10 to 60% of itself, and typically moves a centre by 0.1 eV, or by 0.3 for an early metal's d and 0.7 for a metal's p."}, "notes": ["Our DFT code projects the states on free atoms' orbitals, made orthogonal by Löwdin's method, and our own script averages over energy, so counts and shares are approximate.", "A shell's centre is the mean energy of the middle 80% of its filled states, over all its element's atoms, and its marks are the means around their 10% and 90% points. Its count includes its share of the bonds, so a formally empty shell has one too.", "Energies are from the valence-band top, and states are counted down to −12 eV, or −17 for Ga 4s. A shell may have gaps between its marks, so its centre is a mean and needn't be a level. Weight in a distant band can pull a mark far out, and the centre too.", "The shares of the highest filled and the lowest empty state are means over any states that are degenerate with them. Those within 0.3 eV can differ, since a flatter band nearby can outweigh that state.", "The rest of the states lies in shells that aren't named, such as most elements' outer s, or in no orbital, as between the atoms. At the lowest empty state it is so large that the named shells are a poor description. Most metals' empty p shells aren't projected on, so their neighbours' counts and shares take in part of that weight.", "The empty d shell of Sr is projected on for the shares, and not for the counts.", "The d shell of Sr is wide enough to take in part of the neighbours' states, so its weight in the filled states can be too high.", "The remaining notes are on the crystal's structure and ground state.", "The gap in r²SCAN is typically 20 to 30% too narrow, by our tests."], "caution": "Some of these results are doubtful; see the notes after them.", "structure": {"cell": {"a": 13.493, "b": 7.43, "c": 7.439, "beta": 97.99}, "sites": [["Sr", "4e", 0.0189, 0.2487, 0.4943], ["Sr", "4e", 0.1799, 0.5286, 0.7834], ["Sr", "4e", 0.3293, 0.1562, 0.6666], ["Sr", "4e", 0.3541, 0.6795, 0.5156], ["Ga", "4e", 0.1445, 0.5165, 0.2911], ["C", "4e", 0.4536, 0.0527, 0.2956], ["N", "4e", 0.0039, 0.5052, 0.2568], ["N", "4e", 0.2186, 0.6538, 0.1414], ["N", "4e", 0.2226, 0.1406, 0.9571], ["N", "4e", 0.3773, 0.0048, 0.3564], ["N", "4e", 0.4757, 0.6055, 0.2775]], "relaxed_in": "r²SCAN", "starting_structure": "a measured one from the Crystallography Open Database"}, "values": {"filled_shells": {"Ga 4s": {"electrons_per_atom": 0.9, "centre_eV": -7.29, "lower_mark_eV": -13.4, "upper_mark_eV": -4.5}, "Ga 4p": {"electrons_per_atom": 1.4, "centre_eV": -3.7, "lower_mark_eV": -11.9, "upper_mark_eV": -2.0}, "C 2p": {"electrons_per_atom": 2.0, "centre_eV": -6.7, "lower_mark_eV": -7.2, "upper_mark_eV": -6.1}, "N 2p": {"electrons_per_atom": 4.4, "centre_eV": -2.55, "lower_mark_eV": -6.7, "upper_mark_eV": -0.7}}, "shares_within_0.3_eV_of_the_valence_band_top_percent": {"N 2p": 87, "Sr 4d": 8, "the rest": 5}, "shares_within_0.3_eV_of_the_conduction_band_bottom_percent": {"Sr 4d": 46, "N 2p": 12, "Ga 4p": 11, "C 2p": 2, "Ga 4s": 1, "the rest": 28}, "shares_of_the_highest_filled_state_percent": {"N 2p": 91, "Sr 4d": 3, "the rest": 5}, "shares_of_the_lowest_empty_state_percent": {"Sr 4d": 10, "N 2p": 7, "Ga 4s": 1, "C 2p": 1, "the rest": 80}}, "ground_state": {"method": "r²SCAN", "program": "our DFT code", "energy_above_hull_meV_per_atom": 0, "magnetic_order": "none"}, "notes_on_the_results": {"notes": ["What a shell has below the lowest energy that is counted, as in the 2s bands of N, O and F, is left out, so its count can be short. That limit may run through a band here, so the marks and centres of Ga 4p may depend on it."]}, "run_times": {"this_property": ["Our DFT code, r²SCAN single point with density of states, 2 runs (44 atoms, 48 k-points, 320-point k-mesh for the density of states): 3.4 min each on 16 vCPUs (AMD EPYC).", "Of these, the runs added for the analysis of the shells (methods run: r²SCAN) used 54 vCPU-minutes.", "Of these, the runs added for the analysis of the band edges (methods run: r²SCAN) used 54 vCPU-minutes.", "A calculation may also rest on runs that weren't added for it."]}}